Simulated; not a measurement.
{"formula": "Sr5Pt2Ga5", "space_group": "C2/m", "property": "plasma frequency and Fermi velocity", "method": {"name": "r²SCAN", "program": "The DFT code and BoltzTraP2 26.3.1", "known_error": "In our tests on 28 metals, its plasma frequencies missed the measured ones by 13% in the median and were mostly too high, most of all in the magnets Fe and FeSn, at 1.7 and 2.6 times the measured."}, "notes": ["BoltzTraP2 interpolated the bands from 3554 irreducible k-points. The sums over the Fermi surface are at 300 K, without spin–orbit coupling. The plasma frequency is Drude's, unscreened. All electrons are taken to have one mean free path λ, which isn't calculated. Correlations that make electrons heavier are left out."], "structure": {"cell": {"a": 16.204, "b": 4.344, "c": 12.075, "beta": 128.38}, "sites": [["Sr", "2a", 0, 0, 0], ["Sr", "4i", 0.3072, 0, 0.4225], ["Sr", "4i", 0.3724, 0, 0.175], ["Pt", "4i", 0.3925, 0, 0.7384], ["Ga", "2c", 0, 0, 0.5], ["Ga", "4i", 0.0622, 0, 0.316], ["Ga", "4i", 0.2929, 0, 0.8362]], "relaxed_in": "r²SCAN", "starting_structure": "a calculated one from the Alexandria database"}, "values": {"plasma_frequency_eV": 3.19, "rms_fermi_velocity_1e5_m_per_s": 3.47, "resistivity_times_mean_free_path_1e-16_ohm_m2": 18.7, "lowest_plasma_frequency_eV": 2.26, "highest_plasma_frequency_eV": 4.07, "resistivity_times_mean_free_path_along_best_axis_1e-16_ohm_m2": 12.6, "resistivity_times_mean_free_path_along_worst_axis_1e-16_ohm_m2": 30.0}, "ground_state": {"method": "r²SCAN", "program": "dft", "energy_above_hull_meV_per_atom": 120, "magnetic_order": "none"}, "notes_on_the_results": {"notes": ["The plasma frequency is 4.07 eV along b, 2.97 at 13° from a and 2.26 at 13° from the normal to the ab plane, with a root mean square of 3.19. On their own k-mesh, these sums have 0.90 states per eV and atom at the Fermi level.", "The resistivity times λ is 12.6 × 10⁻¹⁶ Ω m² along b, 20.7 at 10° from a and 30.0 at 10° from the normal to the ab plane, with a harmonic mean of 18.7."]}, "run_times": {"this_property": ["r²SCAN single point with band energies, 11 runs (12 atoms, 135 k-points): from 19 s (bands at 184 k-points) to 72 s (bands at 1,320 k-points) on 16 vCPUs, summing to 7.4 min.", "BoltzTraP2, band interpolation and Boltzmann transport, 4 runs (12 atoms, 9 bands): from 4 s (69 irreducible k-points) to 9 s (1,320 irreducible k-points) on 4 vCPUs (Intel Xeon), summing to 21 s.", "BoltzTraP2, band interpolation and Boltzmann transport (12 atoms, 9 bands, 3,554 irreducible k-points): 31 s on 32 vCPUs (Intel Xeon).", "Together these used 2.3 vCPU-hours."]}}